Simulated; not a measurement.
{"formula": "InOBr", "space_group": "Pmmn", "property": "relaxed structure and formation energy", "method": {"name": "r²SCAN+rVV10", "program": "dft", "known_error": "On layered crystals in our tests, it missed measured formation enthalpies by 0.08 eV per atom and volumes by 1.9% on average. Its competing phases and elements may have used any of our builds. Put on one zero, their energies agreed within 0.13 meV per atom in nine of ten, but about one magnetic run in fifty ended in another state."}, "notes": ["A learned potential took the relaxation's first steps, and DFT finished it. No distortion of lower symmetry was looked for, except any that an order of spins or orbitals brings, so the crystal may be unstable against one.", "The hull is built from a list of measured and predicted phases of these elements, in the same method. Most of those were relaxed by a learned potential and then loosely by DFT, which in a few left the potential's cell as it was.", "The formation energy is relative to fcc In, O₂ molecules and solid Br₂.", "The gap in r²SCAN+rVV10 is typically 20 to 30% too narrow, by our tests."], "caution": "Some of these results are doubtful; see the notes after them.", "structure": {"origin_choice": 2, "cell": {"a": 3.632, "b": 4.054, "c": 8.656}, "sites": [["In", "2a", 0.25, 0.25, 0.1145], ["O", "2b", 0.25, 0.75, 0.0379], ["Br", "2b", 0.25, 0.75, 0.66]], "relaxed_in": "r²SCAN+rVV10", "before_relaxation": {"source": "a calculated one from the Alexandria database", "space_group": "P-1", "cell": {"a": 3.674, "b": 4.142, "c": 9.944, "alpha": 80.75, "beta": 89.14, "gamma": 90}, "sites": [["In", "2i", 0.2457, 0.2106, 0.102], ["O", "2i", 0.2487, 0.737, 0.0336], ["Br", "2i", 0.2622, 0.8676, 0.6955]]}}, "values": {"formation_energy_eV_per_atom": -1.511, "energy_above_hull_meV_per_atom": 0, "cohesive_energy_eV_per_atom": 3.84, "band_gap_eV": 2.69, "gap_is_direct": false, "least_direct_gap_eV": 2.85, "density_g_per_cm3": 5.49, "volume_Å3_per_atom": 21.24, "magnetic_order": "none", "dimensions_of_bonding": 2, "is_polar": false, "nearest_neighbours_Å": {"In–O": 2.13, "In–Br": 2.67}, "neighbours": {"In": "4 O (2 at 2.13 and 2 at 2.24 Å) and 2 Br at 2.67 Å", "O": "4 In (2 at 2.13 and 2 at 2.24 Å)", "Br": "2 In at 2.67 Å (86° apart)"}, "shortest_distances_of_other_pairs_Å": {"In–In": 3.37}, "lowest_mixture_of_other_formulas": [{"formula": "In2O3", "space_group": "Ia-3", "share_of_atoms": 0.556, "formation_energy_eV_per_atom": -1.909, "structure_is_from": "the Materials Project"}, {"formula": "InBr3", "space_group": "C2/m", "share_of_atoms": 0.444, "formation_energy_eV_per_atom": -1.007, "structure_is_from": "the Materials Project"}], "energy_above_that_mixture_meV_per_atom": -2}, "notes_on_the_results": {"notes": ["The crystal's relaxation moved far from the starting structure.", "The crystal's relaxation began in space group P-1 with 6 atoms in the primitive cell, and ended within 0.03 Å of the higher symmetry of space group Pmmn.", "Through its 4 O and 2 Br, In shares edges with 6 In, and corners with 2 In (In–O–In 144°).", "The strongest bonds, judged by their lengths, form layers, and the shortest contact between those is Br–Br at 3.88 Å.", "Learned potentials relaxed some other structures of this formula and put them higher, and DFT didn't calculate them. The nearest is in space group Pca2_1, and is estimated to lie about 175 meV per atom higher.", "The relaxed crystal is itself among the listed phases, one from the Materials Project, and the Materials Project or the COD lists a sample in that entry's space group, which needn't be the relaxed crystal's.", "No moments survive from a start with parallel spins.", "The band gap is indirect, from the zone-boundary point k = (0, 0, 0.5) to Γ. The least direct gap lies at Γ. Here k is in the reciprocal axes of the conventional cell."]}, "run_times": {"relaxation_and_ground_state": ["The learned potential PET-MAD, first guess at the structure, which DFT may not use (6 atoms): 12 s on 4 vCPUs (Intel Xeon).", "r²SCAN+rVV10 single point (6 atoms, 72 k-points, spin-polarised): 15 s on 4 vCPUs (Intel Xeon).", "r²SCAN+rVV10 relaxation, 3 runs (6 atoms): from 9 s (72 k-points, 3 steps) to 11 s (294 k-points, 2 steps) on 16 vCPUs (Intel Xeon), summing to 31 s.", "r²SCAN+rVV10 single point with band energies (6 atoms, 72 k-points, bands at 233 k-points): 7 s on 16 vCPUs (Intel Xeon).", "r²SCAN+rVV10 single point with band energies (6 atoms, 72 k-points, bands at 42 k-points): 9 s on 4 vCPUs (Intel Xeon).", "Together these used 13 vCPU-minutes."]}}